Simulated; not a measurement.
{"material": "H-MoSTe (Te–Mo–S from the bottom) on H-MoSTe (S–Mo–Te from the bottom), parallel", "series": ["One layer on H-MoSTe (S–Mo–Te from the bottom), parallel, on a common lattice: the upper layer changes", "H-MoSTe (Te–Mo–S from the bottom) on one layer, parallel, on a common lattice: the lower layer changes", "Bilayers of one compound, trigonal prismatic (H), in which one layer is the mirror image of the other: the compound changes"], "method": "Plane-wave PAW DFT in VASP, with static nuclei and a dipole correction, for a free-standing stack. It's relaxed in r²SCAN+rVV10 at 380 eV and 12×12 k-points, and again in each of rev-vdW-DF2, optB86b-vdW and LDA, on that method's own lattice. The lattice is the lone layer's. HSE06-D3(BJ) gives single points on the r²SCAN+rVV10 structures, at 350 eV and 9×9 k-points. Levels are generalised Kohn–Sham ones, on the mesh and the lines of symmetry, or for HSE06 on its mesh and at the main method's edges and valleys. Spin–orbit coupling is left out unless it's named, and starts with spin were tried in r²SCAN+rVV10. Each layer's type of structure is assumed, and it may never have been made in that form. The whole upper layer is shifted along the cell's long diagonal, and at each shift only its mean place in the plane is held. Each stacking keeps its symmetry, which in the hollows is threefold. Barriers and stresses are read from a Fourier series through those energies and slopes. Real bilayers switch by moving their walls, so the barrier gives no coercive field. The FFT grids are set by hand, so that compared runs share them, and VASP warns wherever one is under its accurate size.", "definitions": "In the eclipsed stacking the facing anions lie over each other, and the hollow ones are a third and two thirds of the cell's long diagonal from it. A stacking's letters are its planes' sites from the bottom, with capitals for the anions and a space between layers. Two layers are parallel if the sites run the same way from the first plane of each to its second. The binding energy is against the layers alone on the same lattice, per area of one interface, and a spacing is between the facing planes of atoms. The potential's step is the electrostatic potential in the vacuum above less that below, and so is positive where the dipole points up. An electron's vacuum level is that much higher below than above. The polarisation is the dipole per area, which is ε₀ times the step. The moved electrons are those that cross the middle of a gap as the layers are put together.", "known_errors": ["Against measurements, r²SCAN+rVV10's mean absolute error, as a share of their mean, is 16% for the steps of BN's and four dichalcogenides' parallel stacks of 2 to 6 layers (chiefly Wang et al., arXiv:2108.07659, and Cao et al., arXiv:2407.20303; 14 values, mostly too low; 18% in changes between like cases, with 13 of 16 the right way; mark met); 2.8% for a BN bilayer's steps up to 1.7 GPa (arXiv:2609.30491; 5 values, mostly too high; 13% in changes between like cases, with 10 of 10 the right way; mark met); 6% for the splittings at K between the layers of WSe₂ (2 values; 36% in changes between like cases, with 1 of 1 the right way; mark met); 7% for bilayers' shear modes (10 values, mostly too low; 29% in changes between like cases, with 4 of 4 the right way; mark met); 6% for their breathing modes (7 values, mostly too low; 48% in changes between like cases, with 5 of 5 the right way; mark met); 51% for a shear wall's width in WS₂ (Weston et al., arXiv:1911.12664, who don't define it; 1 value, too high; mark missed); 0.3% for hexagonal layers' lattice constants, against their bulk crystals' (11 values, mostly too high; 2.2% in changes between like cases, with 53 of 53 the right way; mark met); 1.6% for the distances between layers' middles, against their bulk crystals' (13 values, mostly too high; 3.4% in changes between like cases, with 67 of 67 the right way; mark met). The marks are our own, and were set beforehand.", "Barriers and binding energies weren't checked against measurements. In an early sample of these bilayers, the bridge's energy differs from the RPA's by 6% (40 cases, and 30% at worst) in r²SCAN+rVV10, and by 77% (40 cases, mostly above, and 124% at worst) in HSE06-D3(BJ). Neither the RPA nor HSE06-D3(BJ) has its own spacings, on which that energy depends steeply.", "The LDA has no long-range dispersion. Its binding energies in an early sample of bilayers differ from r²SCAN+rVV10's by 34% (144 cases, mostly below, and 50% at worst).", "In an early sample, Quantum ESPRESSO differs from VASP by 7% (47 cases, mostly below, and at worst −9.9 against +1.9 mV) in the step, and 11% (56 cases, mostly below, and 18% at worst) in the bridge's energy. Each such percentage is the sum of the differences' sizes over the sum of the values'. A later case can differ by more than the sample's worst.", "A Janus layer's own step differs between the codes through Quantum ESPRESSO's potentials, which were made for PBE. In one MoSSe layer its step is 11% under VASP's with PseudoDojo's and 5% over with SG15's, while harder potentials move VASP's by under 2%.", "Band edges and gaps weren't checked against measurements. These methods' gaps, HSE06's included, are usually under a free layer's quasiparticle gap."], "layers_from_the_bottom": [{"layer": "H-MoSTe (S–Mo–Te from the bottom)", "structure": "trigonal prismatic (H)", "r²SCAN+rVV10": {"own_lattice_constant_A": 3.35, "strain_percent": 0.0, "size_of_its_own_step_V": 1.521}}, {"layer": "H-MoSTe (Te–Mo–S from the bottom)", "structure": "trigonal prismatic (H)", "r²SCAN+rVV10": {"own_lattice_constant_A": 3.35, "strain_percent": 0.0, "size_of_its_own_step_V": 1.521}}], "symmetry": "The two hollow stackings are each other's mirror images, with the same energy and opposite dipoles. So only the first is listed, and the bridge and the eclipsed stacking have no vertical dipole.", "lattice_constant_A": {"r²SCAN+rVV10": 3.35, "rev-vdW-DF2": 3.342, "optB86b-vdW": 3.339, "LDA": 3.292}, "binding_energy_in_the_lower_hollow_meV_per_A2": {"r²SCAN+rVV10": 20.97, "LDA": 11.93}, "stackings": {"first hollow": {"sites": "AbA BcB", "spacing_A": {"r²SCAN+rVV10": 3.728, "rev-vdW-DF2": 3.601, "optB86b-vdW": 3.607, "LDA": 3.523}, "potential's_step_mV": {"r²SCAN+rVV10": -19.1, "rev-vdW-DF2": -21.7, "optB86b-vdW": -20.4, "LDA": -24.3, "HSE06-D3(BJ)": -19.1}, "upward_force_left_on_the_upper_layer_eV_per_A_per_cell": {"HSE06-D3(BJ)": -0.187}, "electrons_moved_up_1e12_per_cm2": {"r²SCAN+rVV10": [0.44]}, "rise_of_the_mean_potential_at_the_atoms_between_the_layers_mV": {"r²SCAN+rVV10": -15.8, "rev-vdW-DF2": -16.8, "rev-vdW-DF2 with spin–orbit coupling": -17.6, "optB86b-vdW": -15.7, "LDA": -17.7, "HSE06": -16.3}, "shear_mode_of_rigid_layers_per_cm": {"r²SCAN+rVV10": 14.4, "optB86b-vdW": 16.0, "LDA": 17.4}, "breathing_mode_of_rigid_layers_per_cm": {"r²SCAN+rVV10": 26.6, "rev-vdW-DF2": 27.7, "optB86b-vdW": 27.5, "LDA": 27.1}, "gap_eV": {"r²SCAN+rVV10": 1.032, "rev-vdW-DF2": 0.927, "rev-vdW-DF2 with spin–orbit coupling": 0.921, "optB86b-vdW": 0.936, "LDA": 0.951, "HSE06": 1.394}, "valence_and_conduction_edges_against_the_vacuum_above_eV": {"r²SCAN+rVV10": [-6.072, -5.04], "rev-vdW-DF2": [-6.115, -5.189], "rev-vdW-DF2 with spin–orbit coupling": [-6.107, -5.186], "optB86b-vdW": [-6.074, -5.137], "LDA": [-6.129, -5.178], "HSE06": [-6.316, -4.922]}, "their_places": {"r²SCAN+rVV10": ["Γ, with 39% and 61% on the layers from the bottom", "0.59 of the way from Γ to K, with 57% and 43% on the layers from the bottom"], "rev-vdW-DF2 with spin–orbit coupling": ["Γ, with 39% and 61% on the layers from the bottom", "0.59 of the way from Γ to K, with 58% and 42% on the layers from the bottom"], "HSE06": ["Γ, with 41% and 59% on the layers from the bottom", "0.59 of the way from Γ to K, with 56% and 44% on the layers from the bottom"]}, "splitting_of_the_top_two_filled_levels_at_K_meV": {"r²SCAN+rVV10": 31.0, "rev-vdW-DF2": 37.0, "rev-vdW-DF2 with spin–orbit coupling": 42.0, "optB86b-vdW": 36.0, "LDA": 46.0, "HSE06": 32.0}}, "bridge": {"sites": "midway between the hollows", "energy_over_the_first_hollow_meV_per_cell": {"r²SCAN+rVV10": 12.48, "LDA": 16.34, "HSE06-D3(BJ)": 29.51}, "spacing_A": {"r²SCAN+rVV10": 3.831, "LDA": 3.669}, "upward_force_left_on_the_upper_layer_eV_per_A_per_cell": {"HSE06-D3(BJ)": -0.173}}, "eclipsed": {"sites": "AbA AbA", "energy_over_the_first_hollow_meV_per_cell": {"r²SCAN+rVV10": 62.14, "LDA": 62.45, "HSE06-D3(BJ)": 137.11}, "spacing_A": {"r²SCAN+rVV10": 4.279, "rev-vdW-DF2": 4.177, "optB86b-vdW": 4.18, "LDA": 4.216}, "upward_force_left_on_the_upper_layer_eV_per_A_per_cell": {"HSE06-D3(BJ)": -0.136}}}, "sliding_between_the_hollows": {"change_in_the_step_from_the_first_to_the_second_mV": {"r²SCAN+rVV10": 38.3, "rev-vdW-DF2": 43.5, "optB86b-vdW": 40.8, "LDA": 48.7, "HSE06-D3(BJ)": 38.2}, "half_the_change_in_polarisation_pC_per_m": {"r²SCAN+rVV10": 0.169, "rev-vdW-DF2": 0.192, "optB86b-vdW": 0.181, "LDA": 0.215, "HSE06-D3(BJ)": 0.169}, "methods_agree_on_that_change's_sign": "yes", "barrier_from_the_lower_hollow_meV_per_cell": {"r²SCAN+rVV10": 12.48, "LDA": 16.34}, "barrier_from_the_lower_hollow_meV_per_A2": {"r²SCAN+rVV10": 1.285, "LDA": 1.741}, "largest_shear_stress_out_of_the_lower_hollow_MPa": {"r²SCAN+rVV10": 335.0, "LDA": 467.0}}, "lone_wall_between_opposite_domains": {"model": "These are worked out from each method's sliding curve and the layer's stiffness, by the continuum Frenkel–Kontorova model of two flat sheets that share the strain, and not from a cell with a wall in it. A shear wall runs along the slip, and a tensile one across it. The width is the slip over its steepest gradient.", "layer's_C11_and_C12_N_per_m": {"r²SCAN+rVV10": [114.6, 24.9], "rev-vdW-DF2": [110.9, 23.5], "optB86b-vdW": [112.0, 23.7], "LDA": [120.5, 24.9]}, "shear_wall's_energy_eV_per_nm": {"r²SCAN+rVV10": 0.773, "optB86b-vdW": 0.837, "LDA": 0.922}, "shear_wall's_width_nm": {"r²SCAN+rVV10": 4.51, "optB86b-vdW": 4.08, "LDA": 3.93}, "tensile_wall's_energy_eV_per_nm": {"r²SCAN+rVV10": 1.236, "optB86b-vdW": 1.333, "LDA": 1.464}, "tensile_wall's_width_nm": {"r²SCAN+rVV10": 7.21, "optB86b-vdW": 6.5, "LDA": 6.25}}, "r²SCAN+rVV10_along_the_long_diagonal": {"shift_from_the_eclipsed_stacking_A": [0.0, 0.967, 1.934, 2.417, 2.901], "energy_meV_per_cell": [62.14, 37.48, 0.0, 7.07, 12.48], "spacing_A": [4.279, 4.039, 3.728, 3.786, 3.831], "potential's_step_mV": [0.0, -2.7, -19.1, -12.0, 0.0]}, "r²SCAN+rVV10_structure_in_the_first_hollow": {"cell_A": [[2.9009, -1.6749, 0.0], [2.9009, 1.6749, 0.0], [0.0, 0.0, 24.0]], "fractional_positions": {"S": "0.0000 0.0000 0.2821; 0.3333 0.3333 0.7179", "Mo": "0.3333 0.3333 0.3434; 0.6667 0.6667 0.6565", "Te": "0.0000 0.0000 0.4223; 0.3333 0.3333 0.5777"}}, "run_times": ["r²SCAN+rVV10 relaxation in VASP, 7 runs (3 to 6 atoms): 57 to 593 s each on 8 vCPUs (AMD EPYC, Intel Xeon).", "r²SCAN+rVV10 relaxation in VASP, 4 runs (6 atoms): 224 to 425 s each on 16 vCPUs (AMD EPYC, Intel Xeon).", "r²SCAN+rVV10 single point and bands in VASP (6 atoms): 103 s on 16 vCPUs (Intel Xeon).", "r²SCAN+rVV10 single points in VASP (6 atoms): 477 s on 8 vCPUs (Intel Xeon).", "rev-vdW-DF2 relaxation in VASP, 9 runs (3 to 6 atoms): 31 to 216 s each on 8 vCPUs (AMD EPYC, Intel Xeon).", "rev-vdW-DF2 single point and bands in VASP (6 atoms): 143 s on 8 vCPUs (AMD EPYC).", "rev-vdW-DF2 single point and bands with spin–orbit coupling in VASP (6 atoms): 376 s on 16 vCPUs (AMD EPYC).", "rev-vdW-DF2 single points in VASP (6 atoms): 265 s on 8 vCPUs (AMD EPYC).", "optB86b-vdW relaxation in VASP, 9 runs (3 to 6 atoms): 97 to 263 s each on 8 vCPUs (AMD EPYC, Intel Xeon).", "optB86b-vdW single point and bands in VASP (6 atoms): 115 s on 8 vCPUs (AMD EPYC).", "optB86b-vdW single points in VASP (6 atoms): 137 s on 8 vCPUs (AMD EPYC).", "LDA relaxation in VASP, 9 runs (3 to 6 atoms): 19 to 207 s each on 8 vCPUs (AMD EPYC, Intel Xeon).", "LDA single point and bands in VASP (6 atoms): 185 s on 8 vCPUs (AMD EPYC).", "LDA single points in VASP (6 atoms): 122 s on 8 vCPUs (AMD EPYC).", "HSE06-D3(BJ) single point in VASP, 3 runs (6 atoms): 491 to 1,053 s each on 32 vCPUs (AMD EPYC).", "r²SCAN+rVV10 single points with spin in VASP (6 atoms): 455 s on 8 vCPUs (AMD EPYC).", "r²SCAN+rVV10 single points of the layers, together and alone, in VASP (6 atoms): 147 s on 8 vCPUs (Intel Xeon)."]}